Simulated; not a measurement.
{"material": "Al0.75Sc0.25N with Si on 6.25% of the cation sites and compensating vacancies on 2.08% of the cation sites, as a (0001) film at +1% biaxial strain", "series": ["Al0.75Sc0.25N with 3 X on cation sites and 1 cation vacancy, in a cell of 48 formula units, as a film at +1% strain: the element X changes", "Al0.75Sc0.25N with 3 Si on cation sites and 1 cation vacancy, in a cell of 48 formula units, as a film: the strain changes"], "method": "Plane-wave PAW DFT in our DFT code, with static nuclei, in a neutral periodic cell of 48 formula units, Al32Sc12Si3N48. Structures were searched with the learned potential PET-MAD, which also proposed the steps, and relaxed on r²SCAN+rVV10's forces at the k-point (¼, ¼, ¼). Values in r²SCAN, PBEsol and LDA are each relaxed again in that functional, on its own lattice, and HSE06's are single points on the r²SCAN+rVV10 structures. Energies, gaps and charges are taken on four k-points that include Γ, after a search for lower electronic states, which also tries spin in the main method, and in the others if the gap is narrow. A gap is between the last filled and the first empty level there, a defect's included. The smooth cutoff is centred at 570 eV, or 510 eV in HSE06. The film is a bulk cell with no surfaces, whose plane is held at this strain from the same composition's stress-free wurtzite phase (positive is tensile). Its height is free. The cations are in one fixed quasi-random arrangement. Coordinations are Hoppe's effective ones, with their weighted bond lengths. PET-MAD tried each compensating vacancy or guest anion on each site in turn, separately in each stress-free phase. The layered structure is the wurtzite's own cell, relaxed with each column's mean buckling held at zero, so it needn't be a minimum. Two cells' levels are lined up by the mean electrostatic potential at their N atoms. There is no vibrational, surface or interface energy.", "known_errors": ["The checks against measurements give mean differences, for r²SCAN+rVV10 unless another method is named. Our marks were set beforehand. A value's is in brackets, and changes between compositions or stresses have to be within 50% of their size, with 80% going the right way.", "The lattice constant a, against AlScN and GaScN films: 0.8% off on 13 values (mark 1%); the changes are 31% off; 9 of 9 go the right way. This met our marks.", "The ratio c/a, against AlScN, AlBN, GaScN and ZnMgO films: 0.9% off on 20 values (mark 1.5%); the changes are 33% off; 12 of 12 go the right way. This met our marks.", "The HSE06 gap, against AlScN, AlBN, AlYN and ZnMgO films: 12% off on 13 values (mark 10%); the changes are 39% off; 7 of 8 go the right way. This missed our marks.", "The dopant's share past which rock salt is lower than wurtzite, against where it first appears in films: 33% off on 4 values (mark 25%). This missed our marks. It's 49% against 35 to 40% in AlScN, 37% against 58% in ZnMgO, and 19% against 30% in AlCrN.", "Other dopants weren't checked, nor the effects of vacancies or strain.", "VASP's r²SCAN+rVV10 differs by 1% on 7 energies (of 339 meV per formula unit on average).", "In undoped crystals, on 33 energies (of 350 meV per formula unit on average), the differences from the RPA are 3% for r²SCAN+rVV10, 5% for r²SCAN, 9% for PBEsol, 6% for LDA and 4% for HSE06.", "A doped cell's stress-free phases are searched twice, the second time harder. So a lower form may remain.", "Another quasi-random arrangement of the dopants changed 36 energies between phases by 5% on average, and 27 meV per formula unit at most."], "energy_over_the_wurtzite_phase_meV_per_formula_unit": {"layered hexagonal (held flat)": {"r²SCAN+rVV10": 224.9, "r²SCAN": 234.4, "PBEsol": 186.0, "LDA": 181.4, "HSE06": 224.9, "methods_agree_on_the_sign": "yes"}}, "lowest_of_these": {"r²SCAN+rVV10": "wurtzite", "r²SCAN": "wurtzite", "PBEsol": "wurtzite", "LDA": "wurtzite", "HSE06": "wurtzite"}, "changes": {"from": "Al0.75Sc0.25N with Si on 6.25% of the cation sites and compensating vacancies on 2.08% of the cation sites, as a (0001) film at 0% biaxial strain", "the layered hexagonal (held flat) phase's energy over the wurtzite phase's, in meV per formula unit": {"r²SCAN+rVV10": -59.2, "r²SCAN": -58.4, "PBEsol": -57.8, "LDA": -59.9, "HSE06": -58.8, "methods_agree_on_the_sign": "yes"}, "the wurtzite phase's gap, in eV": {"r²SCAN+rVV10": -0.04, "r²SCAN": -0.04, "PBEsol": -0.03, "LDA": -0.03, "HSE06": -0.03, "methods_agree_on_the_sign": "too close to tell"}, "the wurtzite phase's last filled and first empty levels, in eV": {"HSE06": [-0.03, -0.06]}}, "phases": {"wurtzite": {"search": "PET-MAD relaxed 17 starts, of which 17 kept this phase, and r²SCAN+rVV10 refined 1.", "r²SCAN+rVV10": {"a_A": 3.244, "c_A": 4.942, "c_over_a": 1.523, "mean_u": 0.3972, "least_and_most_buckling_of_a_column_A": [0.03, 0.68], "volume_per_cation_site_A3": 22.52, "by_element": {"Al": {"coordination": 3.9, "bond_A": 1.905, "bader_charge_e": 2.49}, "Sc": {"coordination": 4.1, "bond_A": 2.086, "bader_charge_e": 1.9}, "Si": {"coordination": 3.8, "bond_A": 1.777, "bader_charge_e": 3.13}, "N": {"coordination": 3.6, "bond_A": 1.92, "bader_charge_e": -2.33}}, "mean_stress_in_the_plane_GPa": 3.4}, "r²SCAN": {"a_A": 3.248, "c_A": 4.956}, "PBEsol": {"a_A": 3.251, "c_A": 4.93}, "LDA": {"a_A": 3.226, "c_A": 4.881}, "gap_eV": {"r²SCAN+rVV10": 3.09, "r²SCAN": 3.11, "PBEsol": 2.69, "LDA": 2.66, "HSE06": 3.97}, "lowest_sites_found": [{"what": "cation vacancy", "bonded_sites": ["N", "N", "N", "N"], "nearest_dopant_A": 3.1}]}, "layered hexagonal (held flat)": {"r²SCAN+rVV10": {"a_A": 3.244, "c_A": 4.442, "c_over_a": 1.369, "mean_u": 0.5, "least_and_most_buckling_of_a_column_A": [0.0, 0.0], "volume_per_cation_site_A3": 20.25, "by_element": {"Al": {"coordination": 3.7, "bond_A": 1.874, "bader_charge_e": 2.52}, "Sc": {"coordination": 4.5, "bond_A": 2.052, "bader_charge_e": 1.86}, "Si": {"coordination": 3.3, "bond_A": 1.72, "bader_charge_e": 3.15}, "N": {"coordination": 3.6, "bond_A": 1.893, "bader_charge_e": -2.34}}, "mean_stress_in_the_plane_GPa": -19.0}, "r²SCAN": {"a_A": 3.248, "c_A": 4.458}, "PBEsol": {"a_A": 3.251, "c_A": 4.422}, "LDA": {"a_A": 3.226, "c_A": 4.373}, "gap_eV": {"r²SCAN+rVV10": 2.21, "r²SCAN": 2.24, "PBEsol": 1.77, "LDA": 1.71, "HSE06": 3.03}, "last_filled_and_first_empty_levels'_shifts_from_the_wurtzite_phase_eV": {"HSE06": [0.63, -0.31]}}}, "r²SCAN+rVV10_structure_of_the_wurtzite_phase": {"cell_A": [[9.733, 0.0, 0.0], [0.0, 11.239, 0.0], [0.0, 0.0, 9.883]], "fractional_positions": {"Al": "0.9985 0.0041 0.0020; 0.1606 0.2531 0.0039; 0.9977 0.1637 0.2528; 0.1594 0.4158 0.2480; 0.9929 0.0017 0.5049; 0.1532 0.2534 0.5013; 0.9951 0.1711 0.7539; 0.1588 0.4149 0.7544; 0.9997 0.5029 0.0006; 0.1529 0.9169 0.2591; 0.9950 0.4950 0.5010; 0.1579 0.7521 0.5058; 0.9895 0.6639 0.7495; 0.1585 0.9192 0.7487; 0.3299 0.1709 0.2621; 0.5096 0.2482 0.4978; 0.3368 0.5011 0.0155; 0.5023 0.7485 0.9966; 0.5090 0.9192 0.2579; 0.5119 0.7505 0.5064; 0.5058 0.9122 0.7473; 0.8339 0.2469 0.0009; 0.6689 0.1563 0.2575; 0.6757 0.9979 0.5062; 0.8333 0.2514 0.5033; 0.6725 0.1662 0.7507; 0.8396 0.7470 0.0027; 0.8406 0.9166 0.2561; 0.6787 0.5002 0.5084; 0.8333 0.7507 0.5017; 0.6804 0.6694 0.7526; 0.8403 0.9148 0.7513", "Sc": "0.1571 0.7508 0.9891; 0.3331 0.0037 0.0071; 0.5026 0.2606 0.0124; 0.3326 0.9934 0.4827; 0.3266 0.1639 0.7359; 0.5043 0.4154 0.7230; 0.3311 0.6742 0.2448; 0.3369 0.4909 0.4700; 0.3326 0.6655 0.7355; 0.6731 0.9977 0.9946; 0.8289 0.4122 0.2441; 0.6681 0.6655 0.2432", "Si": "0.0005 0.6686 0.2547; 0.8372 0.4195 0.7544; 0.6633 0.5059 0.9976", "N": "0.9989 0.0021 0.1954; 0.1595 0.2490 0.1973; 0.9938 0.1642 0.4463; 0.1433 0.4095 0.4372; 0.9960 0.0074 0.6964; 0.1443 0.2577 0.6919; 0.9968 0.1698 0.9455; 0.1623 0.4188 0.9497; 0.0045 0.5192 0.1928; 0.1413 0.7545 0.2039; 0.9973 0.6620 0.4380; 0.1432 0.9104 0.4489; 0.9896 0.4954 0.6986; 0.1443 0.7539 0.7003; 0.9838 0.6560 0.9368; 0.1555 0.9274 0.9399; 0.3264 0.9949 0.2291; 0.5012 0.2140 0.2074; 0.3276 0.1821 0.4581; 0.5219 0.4128 0.4962; 0.3327 0.9797 0.6968; 0.5125 0.2346 0.6933; 0.3212 0.1782 0.9461; 0.5104 0.4415 0.9438; 0.3154 0.4998 0.2063; 0.5042 0.7663 0.1854; 0.3341 0.6844 0.4646; 0.5219 0.9102 0.4488; 0.3123 0.4912 0.6875; 0.5223 0.7493 0.6967; 0.3405 0.6629 0.9566; 0.5008 0.9058 0.9369; 0.6761 0.9924 0.2055; 0.8326 0.2342 0.1907; 0.6753 0.1618 0.4520; 0.8336 0.4149 0.4521; 0.6755 0.9989 0.7023; 0.8335 0.2650 0.7001; 0.6781 0.1738 0.9382; 0.8277 0.4202 0.9393; 0.6747 0.5022 0.1671; 0.8567 0.7515 0.1973; 0.6725 0.6627 0.4540; 0.8361 0.9138 0.4488; 0.7007 0.5069 0.7022; 0.8370 0.7526 0.6926; 0.6732 0.6624 0.9493; 0.8502 0.9057 0.9428"}}, "run_times": ["one phase's search with PET-MAD, and its r²SCAN+rVV10 relaxations in our DFT code, 2 runs (95 atoms): 399 to 971 s each on 4 vCPUs (AMD EPYC).", "one phase's r²SCAN+rVV10 relaxations in our DFT code as a clamped film, with starts and steps from PET-MAD (95 atoms): 171 s on 4 vCPUs (AMD EPYC).", "one route's r²SCAN+rVV10 relaxations and elastic bands in our DFT code, with starts and steps from PET-MAD (95 atoms): 741 s on 4 vCPUs (AMD EPYC).", "r²SCAN+rVV10 single points in our DFT code, with a search for lower electronic states and Bader charges (95 atoms): 157 s on 16 vCPUs (AMD EPYC).", "the phases, bands and saddle relaxed again in r²SCAN, in our DFT code, with steps from PET-MAD (95 atoms): 362 s on 8 vCPUs (AMD EPYC 9755).", "r²SCAN single points in our DFT code, with a search for lower electronic states (95 atoms): 179 s on 8 vCPUs (AMD EPYC 9755).", "the phases, bands and saddle relaxed again in PBEsol, in our DFT code, with steps from PET-MAD (95 atoms): 320 s on 8 vCPUs (AMD EPYC 9755).", "PBEsol single points in our DFT code, with a search for lower electronic states (95 atoms): 45 s on 8 vCPUs (AMD EPYC 9755).", "the phases, bands and saddle relaxed again in LDA, in our DFT code, with steps from PET-MAD (95 atoms): 350 s on 8 vCPUs (AMD EPYC 9755).", "LDA single points in our DFT code, with a search for lower electronic states (95 atoms): 57 s on 8 vCPUs (AMD EPYC 9755).", "HSE06 single points in our DFT code, with a search for lower electronic states (95 atoms): 28 s on one H100."]}